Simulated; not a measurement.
{"formula": "Tm2Mn12P7", "space_group": "P-6", "property": "altermagnetism and spin splitting", "method": {"name": "r²SCAN", "program": "our DFT code", "known_error": "Its classing of a given order agreed with a second analysis for all 137 antiferromagnets in our tests, so it is as sure as the calculated order and structure."}, "notes": ["The class leaves out the moments of the 4f electrons that are held in the core, and so holds only while those have no order of their own.", "The remaining notes are on the crystal's structure and ground state.", "Tm is calculated as trivalent, with its 4f electrons held in the core, so their moment and levels are left out. Its PAW file is pslibrary's, regenerated with an added f projector that was set by agreement with VASP.", "r²SCAN can give a metal moments that are too large, or that the real one lacks, and can choose the wrong order.", "r²SCAN's large moments on Mn made several metals' volumes over 5% too large in our tests."], "caution": "The crystal's structure or ground state is in some doubt; see the notes after the results.", "structure": {"cell": {"a": 9.599, "c": 3.645}, "sites": [["Tm", "1a", 0, 0, 0], ["Tm", "1d", "1/3", "2/3", 0.5], ["Mn", "3j", 0.0991, 0.3822, 0], ["Mn", "3j", 0.391, 0.2183, 0], ["Mn", "3k", 0.0518, 0.7652, 0.5], ["Mn", "3k", 0.5345, 0.1038, 0.5], ["P", "1e", "2/3", "1/3", 0], ["P", "3j", 0.0849, 0.6208, 0], ["P", "3k", 0.2465, 0.0443, 0.5]], "relaxed_in": "r²SCAN", "starting_structure": "a calculated one from the Materials Project"}, "values": {"is_altermagnet_without_4f_moments": false, "largest_spin_moment_within_a_sphere_without_4f_moments_μB": 3.7}, "ground_state": {"method": "r²SCAN", "program": "our DFT code", "energy_above_hull_meV_per_atom": 0, "magnetic_order_without_4f_moments": "antiferromagnetic"}, "notes_on_the_results": {"notes": ["In the calculated order, spins are opposed in 1/3 of the Mn1–Mn3 pairs at 2.66 Å and in all of the Mn1–Mn2 pairs at 2.68 Å. An element's sites are numbered as they come in the structure. The real crystal's pattern can be another.", "It isn't an altermagnet, since a translation takes one spin's atoms to the other's, which makes the two spins' bands the same at every k-point. None of the orders that were searched is one.", "The remaining notes are on the crystal's structure and ground state.", "A non-collinear magnetic order, of which none was calculated, is likely to be lower.", "In its magnetic order, a distortion strains the crystal by up to 0.3% and shifts atoms by up to 0.04 Å, which is averaged out in the structure that is given."]}}